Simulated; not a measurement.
{"formula": "CaSn2F6", "space_group": "C2/c", "property": "refractive index and optical absorption", "method": {"name": "r²SCAN by independent particles, moved to HSE06's gap, without excitons, local fields, phonons or spin–orbit coupling", "program": "dft", "known_error": "In our tests on 54 crystals with direct gaps over 1.2 eV, it missed the refractive index measured below the gap by 3% on average, while Abbe numbers were about a quarter too high, and absorption near the edge was often only half the measured."}, "notes": ["The onsets rest on HSE06's gap, which is too narrow in such halides, and leave out excitons, which lower a real edge and so take back part of that error. In our tests on five, that gap lay from 1.5 eV under the measured edge of absorption to 0.3 above it.", "Coordinates of k are in the reciprocal axes of the conventional cell.", "The remaining notes are on the crystal's structure and ground state.", "The gap of a halide in r²SCAN is typically 25 to 35% too narrow, by our tests."], "caution": "The crystal's structure or ground state is in some doubt; see the notes after the results.", "values": {"refractive_index_at_long_wavelengths": 1.78, "electronic_permittivity": 3.18, "refractive_index_at_589_nm": 1.84, "refractive_index_at_589_nm_by_polarisation": {"at 24° from a": 1.79, "along b": 1.82, "at 11° from c": 1.89}, "birefringence_at_long_wavelengths": 0.082, "birefringence_at_589_nm": 0.101, "abbe_number": 21, "onset_of_direct_absorption_at_1_per_μm_eV": 4.58, "onset_above_band_gap_eV": 0.09, "onset_of_direct_absorption_at_10_per_μm_eV": 4.7, "direct_absorption_at_589_nm_per_μm": 0, "efficiency_of_an_ideal_solar_cell_0.5_μm_thick_by_direct_absorption_percent": 0.0}, "structure": {"cell": {"a": 9.589, "b": 11.355, "c": 5.37, "beta": 103.34}, "sites": [["Ca", "4e", 0, 0.1215, 0.25], ["Sn", "8f", 0.1749, 0.3873, 0.1035], ["F", "8f", 0.1268, 0.3023, 0.4141], ["F", "8f", 0.14, 0.0409, 0.6177], ["F", "8f", 0.1357, 0.1971, -0.0191]], "relaxed_in": "r²SCAN", "starting_structure": "a calculated one from the Alexandria database"}, "ground_state": {"method": "r²SCAN", "program": "dft", "energy_above_hull_meV_per_atom": 47, "magnetic_order": "none"}, "notes_on_the_results": {"notes": ["Every transition is moved up by 0.56 eV, which makes the least direct gap 4.56 eV, as in HSE06. The band gap in HSE06 is 4.49 eV, and without phonons nothing is absorbed between the two.", "The transition across r²SCAN's least direct gap, at a point near k = (0.07, 0, 0.21), is weak: its Kane energy 2|p|²/m is 0.58 eV, as a mean over polarisations. The first transition at that point whose mean Kane energy is 1 eV or more lies 0.31 eV higher.", "The polarisations' onsets lie close together: their spread, from where one reaches 1 per μm to where all do, is 0.07 eV.", "Up to 12 eV, the mean ε₂, smoothed by 0.1 eV, has peaks of 5.1 at 5.2 eV, 3.5 at 6.5 eV, 3.1 at 7.1 eV and 2.1 at 8.6 eV.", "The remaining notes are on the crystal's structure and ground state.", "The crystal's relaxation moved far from the starting structure.", "The crystal lies 47 meV per atom above another structure of this formula, a measured one (COD 1526708) in space group P-1."]}, "run_times": {"this_property": ["HSE06 single point with band energies (18 atoms, 24 k-points, bands at 7 k-points): 23 s on 16 vCPUs (AMD EPYC).", "r²SCAN single point with independent-particle optics (18 atoms, 75 k-points, 149 bands, k·p interpolation between the k-points): 61 s on 4 vCPUs (AMD EPYC).", "r²SCAN single point with independent-particle optics (18 atoms, 75 k-points, 1 k-point for the optics, 43 empty bands): 25 s on 4 vCPUs (AMD EPYC).", "Together these used 12 vCPU-minutes."]}}